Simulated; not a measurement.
{"formula": "V6Mn5Ru", "space_group": "Immm", "property": "relaxed structure and formation energy", "method": {"name": "r²SCAN", "program": "dft", "known_error": "On magnetic metals in our tests, it missed measured formation enthalpies by 0.08 eV per atom and volumes by 2% on average. Its competing phases and elements may have used any of our builds. Put on one zero, their energies agreed within 0.13 meV per atom in nine of ten, but about one magnetic run in fifty ended in another state."}, "notes": ["A learned potential took the relaxation's first steps, and DFT finished it. No distortion of lower symmetry was looked for, except any that an order of spins or orbitals brings, so the crystal may be unstable against one.", "The hull is built from a list of measured and predicted phases of these elements, in the same method. Most of those were relaxed by a learned potential and then loosely by DFT, which in a few left the potential's cell as it was.", "In our tests the cohesive energies of 22 transition metals missed by 0.4 eV per atom on average, and a compound carries its elements' errors in proportion.", "The states at the Fermi level are averaged over about 0.1 eV.", "A label such as V1 counts that element's sites, in the structure's order.", "The formation energy is relative to bcc V, antiferromagnetic δ-Mn (lower in r²SCAN than its usual form) and hcp Ru.", "Our list of phases has no other structure of this formula, so none was compared.", "The calculation leaves out spin–orbit coupling, which is strong on Ru, and can change or remove the moments, and with them the order and any gap.", "r²SCAN can give a metal moments that are too large, or that the real one lacks, and can choose the wrong order.", "r²SCAN's large moments on V made several metals' volumes over 5% too large in our tests."], "structure": {"cell": {"a": 4.232, "b": 5.979, "c": 12.696}, "sites": [["V", "4g", 0, 0.249, 0], ["V", "8l", 0, 0.2503, 0.3334], ["Mn", "2b", 0, 0.5, 0.5], ["Mn", "4i", 0, 0, 0.1668], ["Mn", "4j", 0.5, 0, 0.3324], ["Ru", "2c", 0.5, 0.5, 0]], "relaxed_in": "r²SCAN", "before_relaxation": {"source": "a calculated one from the Alexandria database", "space_group": "Immm", "cell": {"a": 4.11, "b": 5.806, "c": 12.258}, "sites": [["V", "4g", 0, 0.242, 0], ["V", "8l", 0, 0.2537, 0.3301], ["Mn", "2b", 0, 0.5, 0.5], ["Mn", "4i", 0, 0, 0.1667], ["Mn", "4j", 0.5, 0, 0.3324], ["Ru", "2c", 0.5, 0.5, 0]]}}, "values": {"formation_energy_eV_per_atom": -0.248, "energy_above_hull_meV_per_atom": 2, "cohesive_energy_eV_per_atom": 4.45, "band_gap_eV": 0.0, "states_at_fermi_level_per_eV_per_atom": 0.5, "unenhanced_sommerfeld_coefficient_mJ_per_K2_per_mol_of_atoms": 1.17, "density_g_per_cm3": 7.04, "volume_Å3_per_atom": 13.38, "magnetic_order": "ferrimagnetic", "kind_of_order_is_decided_in_this_method": true, "net_moment_μB_per_formula_unit": 0.91, "dimensions_of_bonding": 3, "is_polar": false, "nearest_neighbours_Å": {"V–Mn": 2.58, "V–Ru": 2.59}, "neighbours": {"V1": "6 Mn (4 at 2.59 and 2 at 2.60 Å), 2 Ru at 2.59 Å and 6 V (1 at 2.98, 4 at 2.99 and 1 at 3.00 Å)", "V2": "7 Mn (1 at 2.58 and 6 at 2.59 Å), 1 Ru at 2.59 Å and 6 V at 2.99 Å", "Mn1": "8 V at 2.59 Å, 2 Ru at 2.99 Å and 4 Mn at 2.99 Å", "Mn2": "8 V at 2.59 Å and 6 Mn (2 at 2.98 and 4 at 2.99 Å)", "Mn3": "8 V (2 at 2.58, 4 at 2.59 and 2 at 2.60 Å), 4 Mn (2 at 2.98 and 2 at 2.99 Å) and 2 Ru at 3.00 Å", "Ru": "8 V at 2.59 Å and 6 Mn (2 at 2.99 and 4 at 3.00 Å)"}, "lowest_mixture_of_other_formulas": [{"formula": "VMn", "space_group": "Pm-3m", "share_of_atoms": 0.8, "formation_energy_eV_per_atom": -0.224, "structure_is_from": "the Materials Project"}, {"formula": "V2Ru", "space_group": "I4/mmm", "share_of_atoms": 0.1, "formation_energy_eV_per_atom": -0.374, "structure_is_from": "OQMD"}, {"formula": "V2MnRu3", "space_group": "P4/mmm", "share_of_atoms": 0.1, "formation_energy_eV_per_atom": -0.332, "structure_is_from": "OQMD"}], "energy_above_that_mixture_meV_per_atom": 2}, "run_times": {"relaxation_and_ground_state": ["The learned potential PET-OMat, first guess at the structure, which DFT may not use (12 atoms): 6 s on 4 vCPUs (Intel Xeon).", "r²SCAN single point (12 atoms, 64 k-points, spin-polarised): 51 s on 4 vCPUs (AMD EPYC).", "r²SCAN single point, 3 runs (12 atoms, 192 k-points, spin-polarised, light settings): 2.5 to 4.0 min each on 16 vCPUs (AMD EPYC), summing to 9.8 min.", "r²SCAN relaxation, 4 runs: from 13 s (12 atoms, 243 k-points, 6 steps) to 54 s (24 atoms, 150 k-points, spin-polarised, 9 steps) on 16 vCPUs (AMD EPYC), summing to 2.4 min.", "r²SCAN single point, 40 runs (12 atoms): from 14 s (192 k-points, light settings) to 61 s (192 k-points, spin-polarised, light settings) on 4 vCPUs (AMD EPYC), summing to 26 min.", "r²SCAN single point, 44 runs (spin-polarised): from 11 s to 38 s (both of those: 12 atoms, 192 k-points, light settings) on 16 vCPUs (AMD EPYC), summing to 13 min.", "r²SCAN single point with band energies (12 atoms, 540 k-points, bands at 235 k-points, spin-polarised): 35 s on 16 vCPUs (AMD EPYC).", "Together these used 8.8 vCPU-hours."]}}